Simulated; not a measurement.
{"formula": "La8AuGe5", "space_group": "I-4", "property": "orbital make-up of the electronic states", "method": {"name": "r²SCAN, with Löwdin's projections of the states", "program": "our DFT code", "known_error": "In our tests on 61 crystals, our DFT code and VASP agreed within 0.05 eV on a centre and 1 point on a share nine times in ten, but another choice of orbitals often changes a share by 10 to 60% of itself, and typically moves a centre by 0.1 eV, or by 0.3 for an early metal's d and 0.7 for a metal's p."}, "notes": ["Our DFT code projects the states on free atoms' orbitals, made orthogonal by Löwdin's method, and our own script averages over energy, so counts and shares are approximate.", "A shell's centre is the mean energy of the middle 80% of its filled states, over all its element's atoms, and its marks are the means around their 10% and 90% points. Its count includes its share of the bonds, so a formally empty shell has one too.", "Energies are from the Fermi level, and states are counted down to −12 eV, or −17 for La 5d, Ge 4s and Ge 4p. A shell may have gaps between its marks, so its centre is a mean and needn't be a level. Weight in a distant band can pull a mark far out, and the centre too.", "Densities of states are of both spins, and are converged to about 5%, except beside narrow peaks and in dips. Those at the Fermi level are averaged over about 0.1 eV, so beside a steep edge they take in its tail.", "The rest of the states lies in shells that aren't named, such as most elements' outer s, or in no orbital, as between the atoms. Most metals' empty p shells aren't projected on, so their neighbours' counts and shares take in part of that weight.", "The d shell of La is wide enough to take in part of the neighbours' states, so its weight in the filled states and at the Fermi level can be too high.", "The f shell of La is empty in the free atom, so its count is mixed in from other states, and its weight in the filled states and at the Fermi level depends much on the projection.", "These states are calculated without spin–orbit coupling, which would split Au 5d."], "structure": {"cell": {"a": 9.317, "c": 9.496}, "sites": [["La", "8g", 0.0682, 0.3182, 0.9412], ["La", "8g", 0.0707, 0.1857, 0.3143], ["Au", "2a", 0, 0, 0], ["Ge", "2c", 0, 0.5, 0.25], ["Ge", "8g", 0.1244, 0.2507, 0.6262]], "relaxed_in": "r²SCAN", "starting_structure": "a calculated one from the Alexandria database"}, "values": {"filled_shells": {"La 5d": {"electrons_per_atom": 2.0, "centre_eV": -1.82, "lower_mark_eV": -6.3, "upper_mark_eV": -0.4}, "La 4f": {"electrons_per_atom": 0.1, "centre_eV": -1.26, "lower_mark_eV": -4.4, "upper_mark_eV": -0.3}, "Au 5d": {"electrons_per_atom": 9.5, "centre_eV": -4.98, "lower_mark_eV": -5.1, "upper_mark_eV": -4.8}, "Ge 4s": {"electrons_per_atom": 1.4, "centre_eV": -7.69, "lower_mark_eV": -8.0, "upper_mark_eV": -7.1}, "Ge 4p": {"electrons_per_atom": 3.0, "centre_eV": -1.5, "lower_mark_eV": -2.5, "upper_mark_eV": -0.7}}, "states_at_the_fermi_level_per_eV_per_atom": 0.67, "mean_states_per_eV_per_atom_in_ranges_from_the_fermi_level": {"−1.5 to 0 eV": 0.85, "−0.3 to 0 eV": 0.58, "0 to 0.3 eV": 0.73, "0 to 1.5 eV": 0.94}, "shares_at_the_fermi_level_percent": {"La 5d": 73, "Ge 4p": 9, "La 4f": 6, "Ge 4s": 1, "the rest": 11}, "states_at_the_fermi_level_per_eV_per_atom_of_its_element": {"La 5d": 0.85, "La 4f": 0.069, "Au 5d": 0.034, "Ge 4s": 0.014, "Ge 4p": 0.17}}, "ground_state": {"method": "r²SCAN", "program": "our DFT code", "energy_above_hull_meV_per_atom": 26, "magnetic_order": "none"}, "notes_on_the_results": {"notes": ["Within 1.5 eV of the Fermi level the density of states, per eV and atom and averaged over about 0.1 eV, is highest (1.77) at the upper end of that range. Within 1.5 eV of the Fermi level it is lowest (0.20) at −0.45 eV."]}, "run_times": {"this_property": ["Our DFT code, r²SCAN single point with density of states (14 atoms, 6×6×6 k-mesh, 10×10×10 k-mesh for the density of states): 2.1 min on 16 vCPUs (AMD EPYC)."]}}